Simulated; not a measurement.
{"formula": "Ca4Bi2O", "space_group": "I4/mmm", "property": "band gap under pressure", "method": {"name": "r²SCAN+rVV10, from cells of slightly less and more volume with the shape and atoms relaxed, at 0 K", "program": "dft", "known_error": "In our tests of r²SCAN on nine mostly stiff crystals without moments, the gap's dE/d ln V was on average 1.0 eV from the measured one and its dE/dP 7 meV per GPa, though a soft crystal's error per GPa can be many times that."}, "notes": ["The slopes leave out spin–orbit coupling, which can change them.", "The remaining notes are on the crystal's structure and ground state.", "Without spin–orbit coupling, the gap in r²SCAN+rVV10 of a compound of Pb, Bi or Po can be far wider than the real one, as it is in PbTe and Bi₂Te₃.", "With spin–orbit coupling a gap in r²SCAN+rVV10 is usually too narrow, so it needn't be nearer the real one than the gap without."], "values": {"gap_slope_with_pressure_meV_per_GPa": -32.2, "gap_slope_with_log_volume_eV": 1.64, "least_direct_gap_slope_with_log_volume_eV": 1.18, "hydrostatic_bulk_modulus_GPa": 51.1}, "structure": {"cell": {"a": 4.714, "c": 16.432}, "sites": [["Ca", "4c", 0, 0.5, 0], ["Ca", "4e", 0, 0, 0.1632], ["Bi", "4e", 0, 0, 0.3594], ["O", "2a", 0, 0, 0]], "relaxed_in": "r²SCAN+rVV10", "starting_structure": "a calculated one from the Open Quantum Materials Database"}, "ground_state": {"method": "r²SCAN+rVV10", "program": "dft", "energy_above_hull_meV_per_atom": 0, "band_gap_eV": 1.15, "band_gap_with_spin_orbit_eV": 0.63, "magnetic_order": "none"}, "notes_on_the_results": {"notes": ["With 2% less and more volume (steps of 0.02 in ln V), and the shape and atoms relaxed, the pressure changes by +1.07 and −0.98 GPa, which is a bulk modulus of 51.1 GPa. Each 1% of volume changes a by 0.31% and c by 0.38%.", "The r²SCAN+rVV10 gap changes by −34 meV when squeezed and by +32 meV when stretched, so dE/d ln V is 1.64 eV and dE/dP is −32.2 meV per GPa.", "The least direct gap changes by −24 meV when squeezed and by +23 meV when stretched, so its dE/d ln V is 1.18 eV and its dE/dP is −23.2 meV per GPa.", "The remaining notes are on the crystal's structure and ground state.", "The crystal's relaxation began in space group I4mm with 7 atoms in the primitive cell, and ended within 0.03 Å of the higher symmetry of space group I4/mmm."]}, "run_times": {"this_property": ["r²SCAN+rVV10 relaxation in a fixed cell, 5 runs (7 atoms, 243 k-points): from 5 s (1 step) to 13 s (4 steps) on 16 vCPUs, summing to 42 s.", "r²SCAN+rVV10 single point with band energies, 3 runs (7 atoms, 75 k-points, bands at 31 k-points): 7 to 11 s each on 4 vCPUs (AMD EPYC), summing to 28 s.", "Together these used 13 vCPU-minutes."]}}